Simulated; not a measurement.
{"property": "capture of carriers at a defect's level", "host": "zircon, ZrSiO₄", "formula": "ZrSiO4", "space_group": "I4_1/amd", "defect": "a vacancy of O", "symbol": "v_O", "level": "(-1/-2)", "series": ["Capture at the levels of v_O in zircon, ZrSiO₄", "Capture at the (-1/-2) level of v_O in zircon, ZrSiO₄, alone and with a neighbouring defect", "Capture at the (-1/-2) level of defects on a site of O in zircon, ZrSiO₄", "Capture at the (-1/-2) level of a vacancy on an anion's site, in several hosts"], "method": "Every value is calculated by DFT, and not measured, in our plane-wave PAW DFT code. Each is under its method's name: the screened hybrid HSE06; DD-r²SCAN, which is r²SCAN with a share of 1/ε∞ = 0.257 of unscreened exact exchange; the middle-range hybrid HISS; or plain r²SCAN, whose gap is too narrow. The cell has 180 sites, on r²SCAN's lattice, with one mean-value k-point and smooth cutoffs centred on 510 eV (HSE06 and HISS) and 540 eV (DD-r²SCAN and r²SCAN). Each charge's start came from a search of many sites, shapes and spins in r²SCAN and HSE06, on an earlier build. HSE06 relaxed those starts. To find two states that a downhill path joins, one charge's structure is then given the other charge and relaxed. Each method relaxed both states at those spins, and followed each along the line through the minima, with closed shells kept unpolarised. Lower electronic states were searched for at both minima's structures, and not at the other points. The points take a looser SCF tolerance than the default, which moved a test's energy by under 0.2 meV. Where the carrier leaves its orbital on the defect, the difference of the two curves is extended as a straight line. Levels have Kumagai and Oba's correction (Phys. Rev. B 89, 195205), and count from that method's own band edges. The ions beyond the cell are added, as a second vibration that a point charge displaces, to the relaxation energies, Huang–Rhys factors, light, barriers and cross-sections. Cross-sections follow Alkauskas, Yan and Van de Walle (Phys. Rev. B 90, 075202), on each method's anharmonic curves. All take HSE06's electron–phonon coupling with the bands within 26 meV of the edge, uncorrected for the cell's charge, and a point charge's Sommerfeld factor at HSE06's harmonic mean mass. That analysis is by our own code. There is no spin–orbit coupling, dispersion term, vibrational entropy or narrowing of the gap by vibrations.", "lab_check": {"result": "This kind missed most of the marks that were set before it was compared with measurements. Only its levels passed. The figures are HSE06's, mostly for Si, Ge and GaN, and no gate oxide or silicon nitride was checked.", "levels": "Passed in HSE06 and DD-r²SCAN, and missed in the other two. 55 of 57 were found, and missed by 0.13 eV on average (10% of the gap), and by up to 0.67. DD-r²SCAN's missed by 0.13, HISS's by 0.18 and r²SCAN's by 0.28. Differences within a host missed by 0.14 eV, which is 90% of their mean size, though those over 0.2 eV had the right sign in 93% of pairs. The only three in oxides (Ga₂O₃ and ZnO) were all about 0.4 eV too shallow (34 to 71% of their depth). HSE06's gaps of GaN and AlN are 8% too narrow, and the other hybrids' 5 to 16% too wide. Oxides' gaps may be further off.", "relaxation_energies": "Missed. 20 were too large by 0.17 eV on average (53% of the measured mean), as an offset and not a factor, and the other hybrids' were larger still. In GaN about 0.07 eV of that comes from how the measured ones are defined. Changes within a host were good to 28%, and those over 0.1 eV had the right sign in 96% of pairs. Ten phonon energies were 37% too low, largely as they leave out the ions beyond the cell.", "light": "Missed. All 16 energies were too low, by 0.45 eV on average (17%; DD-r²SCAN's missed by 12% and HISS's by 11%) and by up to 1.3 in ZnO, though changes over 0.2 eV within a host all had the right sign. Ten widths in GaN were within 11% on average, but their order was unreliable.", "cross_sections": "Missed badly. 30 of 44 got a value. The 16 that release under three times their relaxation energy were off by a median factor of 10, and by up to 10⁵. The other 14 were off by a median factor of about 6,000, and by up to 10¹⁰ or more, nearly all too low, as were all 7 at attractive centres.", "barriers": "Missed. The cross-sections' own had a value for only 11, which missed by 0.02 eV on average, or as much as their size. Of the 16 classical barriers on the curves, 8 were under 0.1 eV, and the rest were 0.12 to 2.3 eV. So a high barrier or a small cross-section here doesn't show that the real capture is slow."}, "known_error": "A random sample, of 69 levels of 25 defects, was repeated in HSE06 in a cell about twice as large, at one k-point. In gaps over 2 eV the levels moved by 0.3% of the gap on average, the relaxation energies by 1.5% of their mean and the barriers by 5% of theirs. In narrower gaps those were 1.3%, 7% and 27%, the last mostly in a few cases. Cross-sections typically moved under twofold, but at worst by over 10⁵ (in Ge). By the later, fuller set of those repeats, about one in nine distances between the minima, and one in seven Huang–Rhys factors, moved by 10% or more. Searching 26 crossings in all coordinates changed their barriers by about 20% of their mean, and lowered 5 by over 0.1 eV. In a small cell, VASP's HSE06 repeated 172 sums of the two relaxation energies to 0.3% of their mean in the wider gaps, and to 0.5% in the narrower. In one more it ended in another electronic state, and was 55% higher. A barrier that rests on an extended curve is rough. Searching 61 defects again, with three times the random moves, found a lower state at 7 of their 183 stable charges (4%).", "definitions": "Q is the mass-weighted distance along the straight line from the higher charge's minimum (x = 0) to the lower's (x = 1). A charge's relaxation energy is its energy at the other's structure above its own minimum. Its phonon energy is from the cell's curvature along Q about that minimum, and its Huang–Rhys factor counts the phonons in its relaxation. A barrier on the curves is the least classical energy at which the two states meet, with the carrier at its band's edge. Tunnelling or a crossing off the line can make a real activation energy far lower, and a repulsive centre's field adds to it. Marcus's is (released − λ)²/4λ, for the mean relaxation energy λ, where the two are within twofold. A capture is inverted if it releases more than the final charge's relaxation energy. Light's energies are vertical ones, between the level and that band's edge. They're given where they lie in the gap and both charges keep the carrier on the defect, and don't show that it glows. A width is at half height, for a Gaussian. It takes one vibration along the line for all those in the cell, and so is narrower than they would give wherever soft and stiff ones both take part. A cross-section is for direct capture by many phonons alone, into one final structure, and is the coefficient over √(3kT/m), with the density-of-states mass. It leaves out capture through excited or hydrogen-like states, other vibrations, Auger capture and light, so a real one can be far larger. The carrier is taken to be in its band, though many oxides trap holes by themselves. A host's atom between the sites, with an empty site beside it, has sometimes just swung aside by about 1 Å, with its bonds whole. A small v is a vacancy.", "notes_with_values_in_HSE06_unless_they_name_another_method": ["Some of these results are doubtful; see the notes after them."], "band_gap_eV": {"HSE06": 6.46, "DD-r²SCAN": 7.68, "HISS": 7.42, "r²SCAN": 5.24}, "level_above_valence_band_eV": {"HSE06": 5.92, "DD-r²SCAN": 6.73, "HISS": 6.73, "r²SCAN": 5.14}, "distance_between_the_minima_u½Å": {"HSE06": 2.66, "DD-r²SCAN": 2.71, "HISS": 2.8, "r²SCAN": 2.54}, "longest_move_of_an_atom_Å": {"HSE06": 0.25, "DD-r²SCAN": 0.25, "HISS": 0.26, "r²SCAN": 0.24}, "part_of_each_relaxation_energy_from_ions_beyond_the_cell_eV": 0.29, "states": [{"charge": -1, "net_spin_μB": 1, "structure_in_HSE06": "A 3-fold site of O is empty. Of the host's other atoms, these have drawn together: Zr–Si from 3.63 to 2.97 Å.", "relaxation_energy_eV": {"HSE06": 0.98, "DD-r²SCAN": 1.02, "HISS": 1.06, "r²SCAN": 0.89}, "phonon_energy_meV": {"HSE06": 28, "DD-r²SCAN": 28, "HISS": 28, "r²SCAN": 26}, "Huang_Rhys_factor": {"HSE06": 28.0, "DD-r²SCAN": 29.0, "HISS": 31.0, "r²SCAN": 26.0}}, {"charge": -2, "net_spin_μB": 0, "structure_in_HSE06": "A 3-fold site of O is empty. Of the host's other atoms, these have drawn together: Zr–Si from 3.63 to 2.74 Å.", "relaxation_is_a_rough_one_from_an_extended_curve_in": "r²SCAN", "relaxation_energy_eV": {"HSE06": 0.93, "DD-r²SCAN": 1.0, "HISS": 1.05, "r²SCAN": 0.75}, "phonon_energy_meV": {"HSE06": 31, "DD-r²SCAN": 31, "HISS": 31, "r²SCAN": 29}, "Huang_Rhys_factor": {"HSE06": 24.0, "DD-r²SCAN": 26.0, "HISS": 27.0, "r²SCAN": 19.0}}], "electron_capture": {"reaction": "v_O(-1) + e⁻ → v_O(-2)", "centre": "repulsive", "energy_released_eV": {"HSE06": 0.54, "DD-r²SCAN": 0.95, "HISS": 0.69, "r²SCAN": 0.1}, "barrier_on_the_curves_eV": {"HSE06": 0.05, "DD-r²SCAN": 0.0, "HISS": 0.03}, "Marcus's_barrier_eV": {"HSE06": 0.04, "DD-r²SCAN": 0.0, "HISS": 0.03, "r²SCAN": 0.16}, "absorbed_light_that_frees_the_carrier_eV": {"HSE06": 1.52, "DD-r²SCAN": 1.97, "HISS": 1.75, "r²SCAN": 0.98}, "doubts_on_the_cross_section": "A point charge overstates the repulsion of so heavy or weakly screened a carrier.", "direct_multiphonon_cross_section_at_300_K_cm²": {"HSE06": 1.9e-19, "DD-r²SCAN": 9.6e-19, "HISS": 2.9e-19, "r²SCAN": 1.8e-21}, "its_range_among_the_hybrids_in_decades": 0.7, "in_HSE06": {"coupling_eV_per_u½Å": 0.018, "coupling_taken_at": "v_O(-2)", "Sommerfeld_factor_at_300_K": 7.6e-05, "coefficient_at_300_K_cm³_per_s": 1e-12, "cross_section_cm²": {"150 K": 8.4e-21, "450 K": 8e-19}, "its_activation_energy_near_300_K_eV": 0.1}}, "hole_capture": {"reaction": "v_O(-2) + h⁺ → v_O(-1)", "centre": "attractive", "energy_released_eV": {"HSE06": 5.92, "DD-r²SCAN": 6.73, "HISS": 6.73, "r²SCAN": 5.14}, "barrier_on_the_curves_eV": {"HSE06": "over 2.5", "DD-r²SCAN": "over 2.5", "HISS": "over 2.5", "r²SCAN": "over 2.5"}, "Marcus's_barrier_eV": {"HSE06": "over 2.5", "DD-r²SCAN": "over 2.5", "HISS": "over 2.5", "r²SCAN": "over 2.5"}, "emitted_light_eV": {"HSE06": 4.94, "DD-r²SCAN": 5.71, "HISS": 5.67, "r²SCAN": 4.25}, "its_width_at_0_K_eV": {"HSE06": 0.52, "DD-r²SCAN": 0.52, "HISS": 0.53, "r²SCAN": 0.51}, "doubts_on_the_cross_section": "In HSE06 the capture releases over three times its relaxation energy, where one vibration gives far too little, and other routes usually take over. The coupling is that of one of several orbitals of nearly the same energy, so the carrier's own may differ. An attractive centre often captures much faster through its hydrogen-like states.", "direct_multiphonon_cross_section_at_300_K_cm²": {"HSE06": "under 1e-24", "DD-r²SCAN": "under 1e-24", "HISS": "under 1e-24", "r²SCAN": "under 1e-24"}, "in_HSE06": {"coupling_eV_per_u½Å": 0.013, "coupling_taken_at": "v_O(-1)", "Sommerfeld_factor_at_300_K": 39.0}}, "agreement_between_methods": {"the_level_lies": {"in the gap's upper half": "HSE06, DD-r²SCAN, HISS and r²SCAN"}, "the_lower_barrier_on_the_curves_is": {"the electron's": "HSE06, DD-r²SCAN, HISS and r²SCAN"}, "the_electron's_capture_is": {"not inverted": "HSE06, DD-r²SCAN, HISS and r²SCAN"}, "the_hole's_capture_is": {"inverted": "HSE06, DD-r²SCAN, HISS and r²SCAN"}, "range_of_λ_among_the_hybrids_as_percent_of_its_mean": 10}, "atoms_in_HSE06": {"orbital_that_takes_the_carrier": "By Löwdin's projections at x = 0.5 and one k-point, which can make like atoms differ, it has 48% on Zr1 (mostly d), 26% on Zr2 (mostly d) and 6% on Si1 (mostly p), and 1% on the half of the atoms that is furthest from the defect.", "bonds_and_near_distances_that_change_most_Å_from_-1_to_-2": ["Zr1–O7 2.446 → 2.761", "Zr1–Zr2 3.385 → 3.141", "Zr1–Si1 2.973 → 2.735", "Zr1–O8 2.770 → 2.994", "Zr1–O5 2.260 → 2.332", "Zr3–O7 2.212 → 2.140", "Zr1–O6 2.261 → 2.332", "Zr2–O1 2.233 → 2.284"], "shortest_distances_between_a_vacancy's_neighbours_Å": ["Zr–Si 2.97 → 2.74 (3.63 in the perfect crystal)", "Zr–Si 2.96 → 2.98 (2.99 in the perfect crystal)", "Zr–Zr 3.38 → 3.14 (3.63 in the perfect crystal)"], "columns": "atom | place at x = 0, in Å from the defect's middle | move to x = 1, in Å | moments at x = 0 and 1, in μB | Bader charges likewise", "nearest_atoms": ["Si1 | 0.96 0.00 -0.99 | -0.03 0.00 -0.02 | 0.06 0.00 | 1.91 1.85", "Zr1 | -1.72 0.00 0.29 | 0.25 0.00 0.00 | 0.49 0.00 | 2.36 2.03", "O1 | 2.31 0.00 0.01 | 0.01 0.00 -0.04 | 0.00 0.00 | -1.54 -1.53", "Zr2 | 1.22 0.00 1.96 | -0.04 0.00 0.00 | 0.22 0.00 | 2.60 2.35", "O2 | -0.87 0.00 2.35 | -0.01 0.00 0.06 | 0.03 0.00 | -1.56 -1.56", "O3 | 1.18 -1.21 -2.14 | 0.05 -0.01 -0.03 | 0.01 0.00 | -1.51 -1.50", "O4 | 1.17 1.21 -2.15 | 0.04 0.01 -0.03 | 0.01 0.00 | -1.51 -1.50", "O5 | -2.09 -1.24 -1.56 | -0.01 -0.02 -0.01 | 0.03 0.00 | -1.54 -1.55", "O6 | -2.09 1.25 -1.56 | -0.01 0.02 -0.01 | 0.03 0.00 | -1.54 -1.55", "O7 | -4.15 0.00 0.03 | -0.07 0.00 0.02 | 0.01 0.00 | -1.54 -1.54", "O8 | -3.39 0.00 2.50 | -0.04 0.00 0.05 | 0.02 0.00 | -1.54 -1.53", "Zr3 | -5.34 0.00 1.90 | 0.01 0.00 -0.02 | 0.01 0.00 | 2.81 2.80"]}, "curves_in_HSE06": {"columns": "x | Q in u½Å | the cell's energy in eV above its own minimum, of v_O(-1) | of v_O(-2). Brackets mark a point that the curve leaves out, as one charge's electrons are changing their state there or before it, and a dash one that wasn't obtained.", "points": ["-2.23 | -5.92 | 2.745 | –", "-1.91 | -5.08 | 1.766 | –", "-0.99 | -2.62 | 0.477 | (1.553)", "-0.46 | -1.23 | 0.133 | (1.128)", "0.00 | 0.00 | 0.000 | 0.633", "0.25 | 0.66 | 0.041 | 0.382", "0.50 | 1.33 | 0.165 | 0.180", "0.75 | 1.99 | 0.378 | 0.047", "1.00 | 2.66 | 0.686 | 0.000", "1.43 | 3.81 | 1.465 | 0.161", "1.83 | 4.86 | 2.474 | 0.622", "2.22 | 5.90 | 3.781 | 1.420", "2.61 | 6.94 | 5.442 | 2.621"]}, "host_crystal": {"primitive_cell_Å": ["3.3114 3.3114 2.9940", "-3.3114 -3.3114 2.9940", "3.3114 -3.3114 -2.9940"], "supercell_matrix": [[-3, -2, -2], [2, 0, -1], [0, -1, 2]], "nearest_image_Å": 13.8, "means_over_directions_in_r²SCAN": {"optical_permittivity": 3.89, "static_permittivity": 12.4, "mean_longitudinal_optical_phonon_meV": 97}, "masses_of_one_band_and_valley_in_HSE06": {"electron": {"density_of_states": 4.3, "harmonic_mean": 3.1}, "hole": {"density_of_states": 3.8, "harmonic_mean": 2.2}}}, "notes_on_the_results": {"notes_with_values_in_HSE06_unless_they_name_another_method": ["This v_O(-1) lies 0.04 eV above the lowest that was found at that charge. The level between the two charges' lowest states is at 5.96 eV from the valence band's edge.", "In the search for starts v_O(-2) had another spin within 0.1 eV, so its spin is undecided.", "In r²SCAN the search's lowest v_O(-2) had a net spin of 2 μB, but that method's values here are at HSE06's spin.", "At its own structure v_O(-2) has a lower electronic state than the one whose values are given: by 0.06 eV in DD-r²SCAN (net spin 0 μB) and 0.05 eV in r²SCAN (net spin 0 μB).", "At the other charge's structure v_O(-2) has a lower electronic state than the one whose values are given: by 0.16 eV in HSE06 (net spin 2 μB), 0.29 eV in DD-r²SCAN (net spin 2 μB) and 0.18 eV in HISS (net spin 0 μB)."]}, "run_times": ["HSE06 relaxation and search for lower electronic states in our DFT code, 3 runs (179 atoms): 33 to 66 s each on one H100.", "HSE06 in our DFT code: both charges' relaxations, the points of both curves, and the searches for lower electronic states (179 atoms): 386 s on one H100.", "HSE06 relaxation of the perfect supercell, and band edges in the primitive cell, in our DFT code (180 atoms): 14 s on one H100.", "HSE06 electron–phonon couplings with the band edges in our DFT code (179 atoms): 210 s on one H100.", "DD-r²SCAN in our DFT code: both charges' relaxations, the points of both curves, and the searches for lower electronic states (179 atoms): 725 s on one H100.", "DD-r²SCAN relaxation of the perfect supercell, and band edges in the primitive cell, in our DFT code (180 atoms): 16 s on one H100.", "HISS in our DFT code: both charges' relaxations, the points of both curves, and the searches for lower electronic states (179 atoms): 392 s on one H100.", "HISS relaxation of the perfect supercell, and band edges in the primitive cell, in our DFT code (180 atoms): 27 s on one H100.", "r²SCAN in our DFT code: both charges' relaxations, the points of both curves, and the searches for lower electronic states (179 atoms): 2,827 s on 32 vCPUs (Intel Xeon 6975P-C).", "r²SCAN relaxation of the perfect supercell, and band edges in the primitive cell, in our DFT code (180 atoms): 18 s on 32 vCPUs (AMD EPYC)."]}